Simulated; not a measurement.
{"formula": "MnPd12Sb3", "space_group": "P4/mmm", "property": "Mössbauer parameters", "of": {"nucleus": "121Sb"}, "method": {"name": "r²SCAN", "program": "dft", "known_error": "In our tests its isomer shifts missed 16 measured ones by 0.5 mm/s on average, and its quadrupole couplings missed 83 measured ones of various elements, three of them Sb's, by 10% in the median."}, "notes": ["The parameters are for atoms at rest. Velocities are for the γ ray of 37.13 keV. The coupling is eQVzz, for the ground level's tabulated quadrupole moment Q of −543 mb (Stone, IAEA, INDC(NDS)-0833, 2021). A site's number counts its element's sites in the structure's order.", "The hyperfine field rests on the calculated magnetic order, leaves out its orbital and dipolar parts, and isn't given as a value. At Sb in Pd₂MnSb it was 15% too large (Phys. Rev. C 13, OSTI 7362589).", "The isomer shift is against InSb, from the density at the nucleus by a straight line that is fitted to the measured shifts of 16 sites. In our tests that line put InSb itself at +0.47 mm/s, and not at zero. How well it ranks similar crystals hasn't been tested.", "Spin–orbit coupling is left out, which can move the gradients at and beside Sb. In our tests it moved some heavy elements' by next to nothing, and Bi's in Bi₂Se₃ by over half.", "The gradients are those of the magnetic state, whose order, uneven filling of the orbitals or slight distortion can give a site a gradient or an asymmetry that the structure's symmetry forbids.", "The remaining notes are on the crystal's structure and ground state.", "r²SCAN can give a metal moments that are too large, or that the real one lacks, and can choose the wrong order."], "caution": "Some of these results are doubtful; see the notes after them.", "structure": {"cell": {"a": 4.002, "c": 15.895}, "sites": [["Mn", "1a", 0, 0, 0], ["Pd", "1c", 0.5, 0.5, 0], ["Pd", "1d", 0.5, 0.5, 0.5], ["Pd", "2h", 0.5, 0.5, 0.2512], ["Pd", "4i", 0, 0.5, 0.1211], ["Pd", "4i", 0, 0.5, 0.3744], ["Sb", "1b", 0, 0, 0.5], ["Sb", "2g", 0, 0, 0.2392]], "relaxed_in": "r²SCAN", "starting_structure": "a calculated one from the Alexandria database"}, "values": {"sites": {"Sb1": {"isomer_shift_mm_per_s": 0.45, "quadrupole_coupling_mm_per_s": null, "contact_hyperfine_field_T": null}, "Sb2": {"isomer_shift_mm_per_s": 0.55, "quadrupole_coupling_mm_per_s": -0.54, "Vzz_1e21_V_per_m2": 1.24, "asymmetry": 0, "Vzz_axis": "along c", "contact_hyperfine_field_T": null}}, "mean_isomer_shift_mm_per_s": 0.51}, "ground_state": {"method": "r²SCAN", "program": "dft", "energy_above_hull_meV_per_atom": 27, "magnetic_order": "antiferromagnetic", "kind_of_order_is_decided_in_this_method": false}, "notes_on_the_results": {"notes": ["At Sb1 the calculation gives a quadrupole coupling eQVzz of −0.24 mm/s, from Vzz = +0.54 along c and η = 0 (a coarser mesh of k-points changes it by 0.34 mm/s), with Vzz in 10²¹ V/m². The mesh changes the quadrupole coupling by more than its size, so it isn't given as a value.", "At Sb1 the calculation gives a contact hyperfine field of zero.", "At Sb2, a coarser mesh of k-points changes the quadrupole coupling by 0.06 mm/s.", "At Sb2 the calculation gives a contact hyperfine field of size 5.1 T.", "By Löwdin's projections, Sb1's valence shell holds 1.62 s and 3.08 p electrons, of which the p orbital along the axis of Vzz holds 1.02 electrons, and the two across it 1.03 each on average; Sb2's valence shell holds 1.62 s and 3.12 p electrons, of which the p orbital along the axis of Vzz holds 1.04 electrons, and the two across it 1.04 each on average. These counts move charge from anions to cations, so they compare only between sites with like neighbours, and to about 0.03 electron. In our tests an imbalance of under 0.2 electron followed the gradient poorly. In a few test crystals an s electron was worth about −19 mm/s of shift, and a p electron +1.", "The remaining notes are on the crystal's structure and ground state.", "The magnetic order is undecided, since the lowest states are too close to rank with confidence."]}, "run_times": {"this_property": ["r²SCAN single point with electric field gradients, 2 runs (32 atoms, spin-polarised): 54 s (100 k-points) and 75 s (196 k-points) on 16 vCPUs (Intel Xeon).", "r²SCAN single point (32 atoms, 576 k-points, spin-polarised): 3.9 min on 16 vCPUs (AMD EPYC).", "Together these used 97 vCPU-minutes."]}}